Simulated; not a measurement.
{"formula": "Ta2Co2Ir", "space_group": "P4/mbm", "property": "relaxed structure and formation energy", "method": {"name": "r²SCAN", "program": "dft", "known_error": "On magnetic metals in our tests, it missed measured formation enthalpies by 0.08 eV per atom and volumes by 2% on average. Its competing phases and elements may have used any of our builds. Put on one zero, their energies agreed within 0.13 meV per atom in nine of ten, but about one magnetic run in fifty ended in another state."}, "notes": ["A learned potential took the relaxation's first steps, and DFT finished it. No distortion of lower symmetry was looked for, except any that an order of spins or orbitals brings, so the crystal may be unstable against one.", "The values with spin–orbit coupling rest on a further run, with no atom moved and the spins started along c. All the others leave it out.", "The hull is built from a list of measured and predicted phases of these elements, in the same method. Most of those were relaxed by a learned potential and then loosely by DFT, which in a few left the potential's cell as it was.", "In our tests the cohesive energies of 22 transition metals missed by 0.4 eV per atom on average, and a compound carries its elements' errors in proportion.", "The states at the Fermi level are averaged over about 0.1 eV.", "The formation energy is relative to bcc Ta, ferromagnetic fcc Co (lower in r²SCAN than its usual form) and fcc Ir.", "Our list of phases has no other structure of this formula, so none was compared.", "r²SCAN puts the magnetic metals Cr, Fe and Co too low in energy beside many of their compounds, so one that has been made can seem unstable, most of all where that element is among its competing phases. In our tests, the formation energies of CoSb, Co₂P, Zr₂Co, HfCo₂, FeGe, FeSi and Cr₃Si lay about 0.1 to 0.2 eV per atom above measured ones, but those of Pt's alloys with Cr or Fe (CrPt₃, FePt, FePt₃ and Fe₃Pt) lay about as far below.", "r²SCAN can give a metal moments that are too large, or that the real one lacks, and can choose the wrong order."], "structure": {"cell": {"a": 6.768, "c": 3.062}, "sites": [["Ta", "4g", 0.1821, 0.6821, 0], ["Co", "4h", 0.3813, 0.8813, 0.5], ["Ir", "2b", 0, 0, 0.5]], "relaxed_in": "r²SCAN", "before_relaxation": {"source": "a calculated one from the Alexandria database", "space_group": "P4/mbm", "cell": {"a": 6.814, "c": 3.048}, "sites": [["Ta", "4g", 0.1758, 0.6758, 0], ["Co", "4h", 0.3743, 0.8743, 0.5], ["Ir", "2b", 0, 0, 0.5]]}}, "values": {"formation_energy_eV_per_atom": -0.326, "energy_above_hull_meV_per_atom": 21, "cohesive_energy_eV_per_atom": 6.82, "band_gap_eV": 0.0, "states_at_fermi_level_per_eV_per_atom": 0.37, "unenhanced_sommerfeld_coefficient_mJ_per_K2_per_mol_of_atoms": 0.88, "density_g_per_cm3": 15.91, "volume_Å3_per_atom": 14.03, "magnetic_order": "antiferromagnetic", "kind_of_order_is_decided_in_this_method": true, "net_moment_μB_per_formula_unit": 0.0, "formation_energy_with_spin_orbit_eV_per_atom": -0.336, "band_gap_with_spin_orbit_eV": 0.0, "states_at_fermi_level_with_spin_orbit_per_eV_per_atom": 0.38, "dimensions_of_bonding": 3, "is_polar": false, "nearest_neighbours_Å": {"Co–Co": 2.27, "Ta–Co": 2.45, "Co–Ir": 2.7}, "neighbours": {"Ta": "6 Co (2 at 2.45 and 4 at 2.58 Å), 4 Ir at 2.91 Å and 2 Ta at 3.06 Å", "Co": "1 Co at 2.27 Å, 6 Ta (2 at 2.45 and 4 at 2.58 Å) and 2 Ir at 2.70 Å", "Ir": "4 Co at 2.70 Å, 8 Ta at 2.91 Å and 2 Ir at 3.06 Å"}, "lowest_mixture_of_other_formulas": [{"formula": "Ta3Ir", "space_group": "Pm-3n", "share_of_atoms": 0.4, "formation_energy_eV_per_atom": -0.542, "structure_is_by_analogy": true}, {"formula": "Co", "share_of_atoms": 0.4}, {"formula": "TaIr", "space_group": "Cmcm", "share_of_atoms": 0.2, "formation_energy_eV_per_atom": -0.652, "structure_is_by_analogy": true}], "energy_above_that_mixture_meV_per_atom": 21}, "notes_on_the_results": {"notes": ["The TaIr in the mixture lies 11 meV per atom below a measured form, which is in space group Pmma (COD 1523600)."]}, "run_times": {"relaxation_and_ground_state": ["The learned potential PET-OMat, first guess at the structure, which DFT may not use (10 atoms): 7 s on 4 vCPUs (AMD EPYC).", "r²SCAN single point, 9 runs: from 8 s (10 atoms, 216 k-points, light settings) to 71 s (10 atoms, 216 k-points, spin-polarised, light settings) on 4 vCPUs, summing to 5.5 min.", "r²SCAN single point, 4 runs (spin-polarised): from 19 s to 29 s (both of those: 20 atoms, 108 k-points, light settings) on 16 vCPUs (Intel Xeon), summing to 89 s.", "r²SCAN relaxation, 4 runs (spin-polarised): from 22 s (10 atoms, 256 k-points, 9 steps) to 72 s (10 atoms, 256 k-points, 8 steps) on 16 vCPUs (Intel Xeon), summing to 2.7 min.", "r²SCAN relaxation (10 atoms, 256 k-points, 6 steps): 30 s on 4 vCPUs (Intel Xeon).", "r²SCAN single point, 2 runs (20 atoms, 108 k-points, spin-polarised, light settings): 84 s to 2.2 min each on 16 vCPUs (Intel Xeon).", "r²SCAN single point with band energies (10 atoms, 648 k-points, bands at 247 k-points, spin-polarised): 56 s on 16 vCPUs (Intel Xeon).", "r²SCAN single point with density of states (10 atoms, 250 k-points, 2,000-point k-mesh for the density of states, spin-polarised): 33 s on 16 vCPUs (Intel Xeon).", "r²SCAN+SOC single point with density of states (10 atoms, 250 k-points, 2,000-point k-mesh for the density of states): 80 s on 16 vCPUs (Intel Xeon).", "Together these used 3.2 vCPU-hours."]}}